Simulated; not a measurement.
{"formula": "Sc3HfZr2N6", "space_group": "C2/m", "property": "electric field gradients and quadrupole couplings", "method": {"name": "r²SCAN", "program": "dft", "known_error": "In our tests on 74 crystals, 83 quadrupole couplings of various elements lay typically 10% from the measured ones, and within 25% four times in five, though small ones can be far off."}, "notes": ["The gradients are for atoms at rest. Vzz is the tensor's principal value of largest size. A coupling is the size of eQVzz/h, for the isotope's tabulated quadrupole moment Q (Stone, IAEA, INDC(NDS)-0833, 2021). A site's number counts its element's sites in the structure's order.", "Spin–orbit coupling is left out, which can move the gradients at and beside Hf. In our tests it moved some heavy elements' by next to nothing, and Bi's in Bi₂Se₃ by over half."], "caution": "Some of these results are doubtful; see the notes after them.", "values": {"sites": {"Sc1": {"Vzz_1e21_V_per_m2": 0.84, "asymmetry": 0.12, "Vzz_axis": "towards a neighbouring N", "isotope": "45Sc", "quadrupole_coupling_size_MHz": 4.5, "highest_NQR_line_MHz": 0.962}, "Sc2": {"Vzz_1e21_V_per_m2": -0.37, "asymmetry": 0.76, "Vzz_axis": "towards a neighbouring N", "isotope": "45Sc", "quadrupole_coupling_size_MHz": 1.97, "highest_NQR_line_MHz": 0.396}, "Hf": {"Vzz_1e21_V_per_m2": -1.49, "asymmetry": 0.07, "isotope": "177Hf", "quadrupole_coupling_size_MHz": 122, "highest_NQR_line_MHz": 26.1}, "Zr": {"Vzz_1e21_V_per_m2": 0.14, "asymmetry": 0.14, "isotope": "91Zr", "quadrupole_coupling_size_MHz": 0.61, "highest_NQR_line_MHz": 0.182}, "N1": {"Vzz_1e21_V_per_m2": -0.19, "asymmetry": 0.99, "isotope": "14N", "quadrupole_coupling_size_MHz": 0.092, "highest_NQR_line_MHz": 0.092}, "N2": {"Vzz_1e21_V_per_m2": 0.14, "asymmetry": 0.84, "isotope": "14N", "quadrupole_coupling_size_MHz": 0.069, "highest_NQR_line_MHz": 0.067}}}, "structure": {"cell": {"a": 5.551, "b": 9.612, "c": 5.549, "beta": 109.51}, "sites": [["Sc", "2a", 0, 0, 0], ["Sc", "4g", 0, 0.3333, 0], ["Hf", "2d", 0, 0.5, 0.5], ["Zr", "4h", 0, 0.1664, 0.5], ["N", "4i", 0.2535, 0, 0.7482], ["N", "8j", 0.2475, 0.3354, 0.7486]], "relaxed_in": "r²SCAN", "starting_structure": "a calculated one from the Alexandria database"}, "ground_state": {"method": "r²SCAN", "program": "dft", "energy_above_hull_meV_per_atom": 9, "magnetic_order": "none"}, "notes_on_the_results": {"notes": ["At Hf, Zr, N1 and N2, a coarser mesh of k-points may change the gradient by up to a quarter, or by 0.04 × 10²¹ V/m² where it is small.", "Where the asymmetry is near 1, Vzz's sign and axis say little."]}, "run_times": {"this_property": ["r²SCAN single point with electric field gradients, 2 runs (12 atoms): 12 s (600 k-points) and 16 s (1,584 k-points) on 16 vCPUs (AMD EPYC)."]}}